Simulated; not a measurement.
{"formula": "ZnMnP2O7", "space_group": "P-1", "property": "effective masses", "method": {"name": "r²SCAN+U without spin–orbit coupling or phonons, as the bare bands' conductivity masses, averaged over each edge's carriers at 300 K", "program": "The DFT code and BoltzTraP2 26.3.1"}, "notes": ["A carrier's mass is the harmonic mean over directions.", "The distance to the next band is the least at one k-point, among the states within 0.1 eV of the edge.", "The moments are held in their order, which a real crystal may have lost at 300 K. Another order, even of nearly the same energy, can halve or double a heavy mass.", "Values are capped at 50 mₑ. A heavier mass is only rough, and the interpolation's noise can make it far too light.", "These masses can depend strongly on the U, and with the same U two codes differed by a quarter in one of our tests. Real carriers in such a crystal may hop as small polarons, which are left out.", "The remaining notes are on the crystal's structure and ground state.", "In our tests on oxides of divalent Mn or Ni, the gap in r²SCAN with a U was mostly too narrow, by up to 1.8 eV.", "r²SCAN+U can choose the wrong magnetic order, or give one to a crystal that really has none."], "caution": "Some of these results are doubtful; see the notes after them.", "structure": {"cell": {"a": 5.353, "b": 6.5, "c": 7.444, "alpha": 80.39, "beta": 84.83, "gamma": 72.67}, "sites": [["Zn", "2i", 0.1801, 0.3478, 0.3523], ["Mn", "2i", 0.2011, 0.8436, 0.8408], ["P", "2i", 0.2819, 0.8104, 0.3938], ["P", "2i", 0.2869, 0.315, 0.9135], ["O", "2i", 0.1151, 0.6521, 0.4233], ["O", "2i", 0.1208, 0.0457, 0.3369], ["O", "2i", 0.1317, 0.5404, 0.8268], ["O", "2i", 0.1367, 0.1478, 0.9277], ["O", "2i", 0.4018, 0.3149, 0.0941], ["O", "2i", 0.4602, 0.7553, 0.216], ["O", "2i", 0.4491, 0.7851, 0.5549]], "relaxed_in": "r²SCAN+U (U = 1.7 eV on Mn)", "starting_structure": "a calculated one from the Materials Project"}, "values": {"electron_mass_mₑ": 0.47, "electron_masses_by_direction_mₑ": {"at 14° from [1−1−1]": 0.46, "at 9° from a": 0.47, "at 6° from [01−1]": 0.49}, "electron_density_of_states_mass_mₑ": 0.46, "effective_density_of_conduction_states_at_300_K_per_cm3": 8e+18, "distance_to_the_next_conduction_band_of_its_spin_eV": 1.05, "hole_mass_mₑ": 16, "hole_masses_by_direction_mₑ": {"along [1−10]": 5.6, "at 14° from [111]": "over 50", "at 21° from [10−1]": "over 50"}, "hole_density_of_states_mass_mₑ": 13, "effective_density_of_valence_states_at_300_K_per_cm3": 1.2e+21, "distance_to_the_next_valence_band_of_its_spin_eV": 0.07}, "ground_state": {"method": "r²SCAN+U", "program": "dft", "energy_above_hull_meV_per_atom": 8, "magnetic_order": "antiferromagnetic"}, "notes_on_the_results": {"notes": ["Holes: 5.64 mₑ along [1−10], 82 at 14° from [111] and 310 at 21° from [10−1], with a harmonic mean of 15.6. Their density-of-states mass, with all bands and valleys, is 12.9 mₑ. At the edge's own wavevector, the next band of its spin lies 0.13 eV lower. Among the states within 0.1 eV of the edge, that vertical distance falls to about 0.07 eV.", "The magnetic cell is twice as large as the crystal's primitive cell. That folds the bands, so the next band can be the same one, brought from another wavevector.", "The remaining notes are on the crystal's structure and ground state.", "The crystal lies 8 meV per atom above another structure of this formula, one from the Materials Project in space group P2_1/c."], "on_the_method": {"known_error": "We have no test on magnets or on bands as narrow as its holes', whose masses depend strongly on the functional and the U, and whose real carriers often hop as small polarons."}}, "run_times": {"this_property": ["r²SCAN+U single point with band energies, 6 runs (44 atoms, 84 k-points, spin-polarised): from 55 s (bands at 1 k-point) to 5.1 min (bands at 320 k-points) on 16 vCPUs (AMD EPYC), summing to 18 min.", "BoltzTraP2, band interpolation and Boltzmann transport (44 atoms, 6 bands, 566 irreducible k-points): 7 s on 4 vCPUs (AMD EPYC).", "Together these used 4.9 vCPU-hours."]}}